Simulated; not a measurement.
{"formula": "BaCu(SeO3)2", "space_group": "C2/c", "property": "refractive index and optical absorption", "method": {"name": "r²SCAN by independent particles, moved to HSE06's gap, without excitons, local fields, phonons or spin–orbit coupling", "program": "dft", "known_error": "We have no test on magnets, and in our tests on 54 other crystals with direct gaps over 1.2 eV, it missed the refractive index measured below the gap by 3% on average."}, "notes": ["The onsets share the error of HSE06's gap. In our tests on nine magnetic oxides of copper, HSE06's gap was always wider than the measured one, by 1.4 eV on average.", "The remaining notes are on the crystal's structure and ground state.", "r²SCAN can choose the wrong magnetic order, or give one to a crystal that really has none."], "caution": "Some of these results are doubtful; see the notes after them.", "structure": {"cell": {"a": 8.155, "b": 5.153, "c": 15.821, "beta": 90.71}, "sites": [["Ba", "4e", 0, 0.0242, 0.25], ["Cu", "4a", 0, 0, 0], ["Se", "8f", 0.1401, 0.494, 0.4098], ["O", "8f", 0.0251, 0.288, 0.0794], ["O", "8f", 0.0423, 0.2114, 0.9033], ["O", "8f", 0.183, 0.4536, 0.3072]], "relaxed_in": "r²SCAN", "starting_structure": "a measured one from the Crystallography Open Database"}, "values": {"refractive_index_at_long_wavelengths": 1.78, "electronic_permittivity": 3.17, "refractive_index_at_589_nm": 1.81, "refractive_index_at_589_nm_by_polarisation": {"at 32° from a": 1.69, "at 31° from c": 1.85, "along b": 1.88}, "birefringence_at_long_wavelengths": 0.177, "birefringence_at_589_nm": 0.198, "abbe_number": 37, "onset_of_direct_absorption_at_1_per_μm_eV": 4.1, "onset_above_band_gap_eV": 0.03, "onset_of_direct_absorption_at_10_per_μm_eV": 4.11, "direct_absorption_at_589_nm_per_μm": 0, "efficiency_of_an_ideal_solar_cell_0.5_μm_thick_by_direct_absorption_percent": 0.0}, "ground_state": {"method": "r²SCAN", "program": "dft", "energy_above_hull_meV_per_atom": 0, "magnetic_order": "antiferromagnetic"}, "notes_on_the_results": {"notes": ["Every transition is moved up by 2.24 eV, which makes the least direct gap 4.10 eV, as in HSE06. The band gap in HSE06 is 4.06 eV, and without phonons nothing is absorbed between the two.", "The transition across r²SCAN's least direct gap is weak: its Kane energy 2|p|²/m is 0.09 eV, as a mean over polarisations. Several states lie at each end, and the Kane energy is summed over those at one end. No transition at that point up to 3.0 eV higher has a mean Kane energy of 1 eV. But absorption is strong just above that gap, so the transition across the least direct gap doesn't describe the edge.", "Some polarisation reaches 1 per μm at 4.10 eV, but from 4.22 to 4.61 eV none does, and only at 6.07 eV do they all. The first polarisation lies along b and the last at 16° from a, 87° apart. In between, the strongest absorption falls back to 0.00 per μm, at 4.35 eV.", "Up to 11 eV, the mean ε₂, smoothed, has peaks of 1.4 at 5.6 eV, 3.1 at 8.5 eV and 3.2 at 10.2 eV.", "The shift exceeds the gap that it corrects, so the strength of the absorption near the edge is uncertain. Where that absorption is strong, the index is uncertain too, even at long wavelengths. In a magnet one shift for all transitions is crude, and those within an ion's own shell, which colour many such crystals, are missing. Local fields, which are strong in a molecule or a molecular ion, would lower the index most along its bonds, and can halve the birefringence.", "A weaker band lies below the main absorption, and the onset at 1 per μm may be either's.", "The remaining notes are on the crystal's structure and ground state.", "Without a U, the gap in r²SCAN of a compound with moments on an open d shell can be several times too narrow."]}, "run_times": {"this_property": ["HSE06 single point with band energies (40 atoms, 18 k-points, bands at 3 k-points, spin-polarised): 26 min on 32 vCPUs (AMD EPYC).", "r²SCAN single point with independent-particle optics, 2 runs (40 atoms, 64 k-points, spin-polarised): 93 s (1 k-point for the optics, 80 empty bands) and 99 min (154 empty bands) on 16 vCPUs (AMD EPYC).", "Together these used 41 vCPU-hours."]}}